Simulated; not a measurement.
{"formula": "PtIrI6Br", "space_group": "P312", "property": "relaxed structure and formation energy", "method": {"name": "r²SCAN+rVV10", "program": "our DFT code", "known_error": "On layered crystals in our tests, it missed measured formation enthalpies by 0.08 eV per atom and volumes by 1.9% on average. Its competing phases and elements may have used any of our builds. Put on one zero, their energies agreed within 0.13 meV per atom in nine of ten, but about one magnetic run in fifty ended in another state."}, "notes": ["A learned potential took the relaxation's first steps, and DFT finished it. No distortion of lower symmetry was looked for, except any that an order of spins or orbitals brings, so the crystal may be unstable against one.", "The values with spin–orbit coupling rest on a further run, with no atom moved. All the others leave it out. In our tests on six compounds, our DFT code and VASP differed by 0.01 eV per atom on average in the coupling's effect on the formation energy.", "The hull is built from a list of measured and predicted phases of these elements, in the same method. Most of those were relaxed by a learned potential and then loosely by DFT, which in a few left the potential's cell as it was.", "In our tests the cohesive energies of 22 transition metals missed by 0.4 eV per atom on average, and a compound carries its elements' errors in proportion.", "The formation energy is relative to fcc Pt, fcc Ir, solid I₂ and solid Br₂.", "Our list of phases has no other structure of this formula, so none was compared.", "With spin–orbit coupling a gap in r²SCAN+rVV10 is usually too narrow, so it needn't be nearer the real one than the gap without."], "caution": "Some of these results are doubtful; see the notes after them.", "values": {"formation_energy_eV_per_atom": -0.138, "energy_above_hull_meV_per_atom": 70, "cohesive_energy_eV_per_atom": 2.8, "band_gap_eV": 0.67, "gap_is_direct": false, "least_direct_gap_eV": 0.89, "density_g_per_cm3": 6.26, "volume_Å3_per_atom": 36.21, "magnetic_order": "none", "formation_energy_with_spin_orbit_eV_per_atom": -0.114, "band_gap_with_spin_orbit_eV": 0.57, "least_direct_gap_with_spin_orbit_eV": 0.76, "dimensions_of_bonding": 2, "is_polar": false, "nearest_neighbours_Å": {"Ir–I": 2.67, "Pt–I": 2.69, "I–Br": 3.48}, "neighbours": {"Pt": "6 I at 2.69 Å [PtI₆ octahedron, angles 85 to 92°]", "Ir": "6 I at 2.67 Å [IrI₆ octahedron]", "I": "1 Ir at 2.67 Å and 1 Pt at 2.69 Å (Ir–I–Pt 94°)", "Br": "6 I at 3.48 Å"}, "shortest_distances_of_other_pairs_Å": {"Pt–Ir": 3.93}, "lowest_mixture_of_other_formulas": [{"formula": "PtI4", "space_group": "Pbca", "share_of_atoms": 0.556, "formation_energy_eV_per_atom": -0.167, "structure_is_from": "the Materials Project"}, {"formula": "IrI3", "space_group": "C2/m", "share_of_atoms": 0.296, "formation_energy_eV_per_atom": -0.197, "structure_is_from": "the Materials Project"}, {"formula": "IrBr3", "space_group": "C2/m", "share_of_atoms": 0.148, "formation_energy_eV_per_atom": -0.386, "structure_is_from": "the Materials Project"}], "energy_above_that_mixture_meV_per_atom": 70}, "structure": {"cell": {"a": 6.808, "c": 8.12}, "sites": [["Pt", "1a", 0, 0, 0], ["Ir", "1c", "1/3", "2/3", 0], ["I", "6l", 0.018, 0.3356, 0.813], ["Br", "1f", "2/3", "1/3", 0.5]], "relaxed_in": "r²SCAN+rVV10", "before_relaxation": {"source": "a calculated one from the Alexandria database", "space_group": "P312", "cell": {"a": 6.934, "c": 8.211}, "sites": [["Pt", "1a", 0, 0, 0], ["Ir", "1c", "1/3", "2/3", 0], ["I", "6l", 0.021, 0.3366, 0.8159], ["Br", "1f", "2/3", "1/3", 0.5]]}}, "notes_on_the_results": {"notes": ["With a gap as narrow as this crystal's, r²SCAN+rVV10 can put the wrong valley lowest, as it does in Ge.", "Through its 6 I, Pt shares edges with 3 Ir. Through its 6 I, Ir shares edges with 3 Pt. That count leaves out Br.", "The strongest bonds, judged by their lengths, form layers and single Br atoms, and the shortest contact between those is I–Br at 3.48 Å.", "No moments survive from a start with parallel spins.", "The band gap is indirect, from Γ to a point near k = (0.16, 0.16, 0.41). The least direct gap lies at a point near k = (0.21, 0.18, 0.39). Here k is in the reciprocal axes of the conventional cell.", "In our tests on compounds of Rh, Ir, Pd, Pt or Au with oxygen or a halogen, so narrow a gap in r²SCAN+rVV10 was typically 45 to 65% narrower than HSE06's, which may itself be too wide."]}, "run_times": {"relaxation_and_ground_state": ["The learned potential PET-MAD, first guess at the structure, which DFT may not use (9 atoms): 14 s on 4 vCPUs (AMD EPYC).", "Our DFT code, r²SCAN+rVV10 single point, 3 runs (9 atoms): from 16 s (48 k-points) to 43 s (192 k-points) on 4 vCPUs (Intel Xeon), summing to 91 s.", "Our DFT code, r²SCAN+rVV10 relaxation, 2 runs (9 atoms): 13 s (150 k-points, 2 steps) and 21 s (81 k-points, 6 steps) on 16 vCPUs (Intel Xeon).", "Our DFT code, r²SCAN+rVV10 single point with band energies (9 atoms, 81 k-points, bands at 67 k-points): 14 s on 16 vCPUs (Intel Xeon).", "Our DFT code, r²SCAN+rVV10 single point with band energies, 2 runs (9 atoms, 81 k-points): 40 s (bands at 36 k-points) and 43 s (bands at 33 k-points) on 4 vCPUs (Intel Xeon).", "Our DFT code, r²SCAN+rVV10+SOC single point with band energies, 2 runs (9 atoms, 48 k-points): 22 s (bands at 10 k-points) and 26 s (with a search for the band edges over many further k-points) on 16 vCPUs (Intel Xeon).", "Together these used 38 vCPU-minutes."]}}